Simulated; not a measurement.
{"formula": "ZnIn2", "space_group": "I4/mcm", "property": "optical response and colour of a metal", "method": {"name": "r²SCAN", "program": "dft", "known_error": "In our tests on 21 metals, its reflectance near 633 nm missed the measured one by 4 percentage points in the median, but by 19 to 28 in copper, TiN and AuAl₂, and in an earlier test by 38 in VN."}, "notes": ["The spectrum is that of independent particles, without local fields or spin–orbit coupling. The free electrons' damping isn't calculated, but taken as 0.1 eV. The transitions between bands are smeared by 0.1 eV, and their lifetimes, which would smooth peaks and dips, are left out.", "A reflectance is a flat surface's at normal incidence, and the colour is that of its mirror reflection in daylight. They and ε are means over polarisations. The film is free-standing and has that mean ε, and the sunlight is AM1.5G. The sphere is far smaller than the wavelength, and a value for a range is a mean over photon energy.", "The lowest plasmon is taken as the first energy at which ε₁ rises through zero with an ε₂ under 2, or under 5 if that zero is sharp. The strongest peak of energy loss can lie far higher. Over 8 eV ε₁ often grazes zero, so the plasmon can be many eV wide, and another zero could have counted. Its energy hasn't been tested against measurement."], "structure": {"cell": {"a": 7.106, "c": 5.25}, "sites": [["Zn", "4a", 0, 0, 0.25], ["In", "8h", 0.1556, 0.6556, 0]], "relaxed_in": "r²SCAN", "starting_structure": "a calculated one from the Alexandria database"}, "values": {"unscreened_plasma_energy_of_free_electrons_eV": 8.94, "least_unscreened_plasma_energy_over_polarisations_eV": 8.87, "polarisation_of_plasmon_and_onset": "none, as they are those of the mean ε", "lowest_plasmon_eV": 11.33, "interband_onset_eV": null, "reflectance_percent": {"450 nm": 90, "550 nm": 90, "633 nm": 90, "650 nm": 90}, "permittivity_at_633_nm": {"ε1": -45, "ε2": 18}, "interband_ε2": {"0.5 eV": 212, "0.75 eV": 102, "1 eV": 72, "1.25 eV": 45, "1.5 eV": 37, "2 eV": 16, "3 eV": 4.5, "5 eV": 0.92}, "plasmonic_quality_−ε1/ε2_at_633_nm": 2.4, "colour_CIELAB": {"L*": 96, "a*": 0, "b*": 0, "C*": 0}, "sunlight_absorbed_by_an_opaque_piece_percent": 10, "daylight_through_a_10_nm_film_percent": 13, "width_of_hyperbolic_range_eV": 0.0, "absorption_of_a_small_sphere_in_water_um2_per_um3": {"400 to 700 nm": 3.3, "700 to 1350 nm": 0.97}, "mean_interband_ε2_from_800_to_2500_nm": 82}, "ground_state": {"method": "r²SCAN", "program": "dft", "energy_above_hull_meV_per_atom": 38, "magnetic_order": "none"}, "notes_on_the_results": {"notes": ["The free electrons' plasma energy is 8.94 eV (8.9 across c and 9.1 along c). With the transitions between bands, the lowest plasmon lies at 11.33 eV, where the mean ε₁ rises through zero and ε₂, with the free electrons' part, is 0.22.", "The mean ε₂ of the transitions between bands is already over 1 at 0.3 eV, the lowest energy that is looked at, so no onset is given. A clear window, in which it stays under 1 just above the plasmon, is looked for only where the plasmon lies under 5 eV.", "The absorption of a small sphere of it in water has no strong, clear peak between 0.5 and 5 eV, but rises to 63 μm² per μm³ by 5 eV. The sphere's plasmon needs ε₁ near −3.5 and a small ε₂.", "The remaining notes are on the crystal's structure and ground state.", "The crystal lies 38 meV per atom above another structure of this formula, one from Alexandria in space group Fm-3m."]}, "run_times": {"this_property": ["r²SCAN single point with independent-particle optics (6 atoms, 500 k-points, 250-point k-mesh for the optics, 79 bands, k·p interpolation between the k-points): 53 s on 4 vCPUs (AMD EPYC)."]}}